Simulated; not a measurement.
{"formula": "MgZn4Ga5", "space_group": "C2/m", "property": "Bader charges", "method": {"name": "r²SCAN, with Bader's analysis of the density", "program": "our DFT code", "known_error": "In our tests on over 100 crystals, our DFT code's and VASP's mean charges of an element differed by 0.01 e in the median, and by about 0.3 e at most, in perchlorates, where our DFT code's match a calculation with all the electrons."}, "notes": ["Sites are numbered by element in the order of the structure's list, and are given only where an element's atoms differ by 0.05 e or more.", "A Bader charge is not an oxidation state: in a salt it's usually smaller, and in an alloy it also counts how the atoms share the space.", "Our own script averages the atoms' charges, and gives any maximum of the density on a bond between two like atoms of a non-metal or metalloid to those atoms.", "Electrons between the atoms, as in an electride, count as an atom's unless the density has a maximum there."], "caution": "The crystal's structure or ground state is in some doubt; see the notes after the results.", "structure": {"cell": {"a": 15.985, "b": 4.13, "c": 7.335, "beta": 132.58}, "sites": [["Mg", "2a", 0, 0, 0], ["Zn", "4i", 0.1806, 0, 0.951], ["Zn", "4i", 0.481, 0, 0.2694], ["Ga", "2c", 0, 0, 0.5], ["Ga", "4i", 0.3116, 0, 0.479], ["Ga", "4i", 0.3007, 0, 0.8156]], "relaxed_in": "r²SCAN", "starting_structure": "a calculated one from the Alexandria database"}, "values": {"mean_charges_e": {"Mg": 1.49, "Zn": -0.13, "Ga": -0.19}, "charges_of_unlike_sites_e": {"Zn1": 0.03, "Zn2": -0.3, "Ga1": -0.1, "Ga2": 0.0, "Ga3": -0.43}, "mean_basin_volumes_Å3": {"Mg": 8.9, "Zn": 17.5, "Ga": 19.8}}, "ground_state": {"method": "r²SCAN", "program": "our DFT code", "energy_above_hull_meV_per_atom": 102, "magnetic_order": "none"}, "notes_on_the_results": {"notes": ["The remaining notes are on the crystal's structure and ground state.", "The crystal's relaxation moved far from the starting structure."]}, "run_times": {"this_property": ["Our DFT code, r²SCAN single point with Bader charges (10 atoms, 525 k-points): 17 s on 16 vCPUs (AMD EPYC)."]}}